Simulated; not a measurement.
{"formula": "Hf4SiC2Sb", "space_group": "P-6m2", "property": "Bader charges", "method": {"name": "r²SCAN, with Bader's analysis of the density", "program": "our DFT code", "known_error": "In our tests on over 100 crystals, our DFT code's and VASP's mean charges of an element differed by 0.01 e in the median, and by about 0.3 e at most, in perchlorates, where our DFT code's match a calculation with all the electrons."}, "notes": ["Sites are numbered by element in the order of the structure's list, and are given only where an element's atoms differ by 0.05 e or more.", "A Bader charge is not an oxidation state: in a salt it's usually smaller, and in an alloy it also counts how the atoms share the space.", "Our own script averages the atoms' charges, and gives any maximum of the density on a bond between two like atoms of a non-metal or metalloid to those atoms.", "Electrons between the atoms, as in an electride, count as an atom's unless the density has a maximum there.", "The values leave out spin–orbit coupling."], "values": {"mean_charges_e": {"Hf": 1.7, "Si": -1.26, "C": -2.23, "Sb": -1.07}, "charges_of_unlike_sites_e": {"Hf1": 1.67, "Hf2": 1.72}, "mean_basin_volumes_Å3": {"Hf": 13.2, "Si": 22.9, "C": 14.2, "Sb": 26.7}}, "structure": {"cell": {"a": 3.337, "c": 13.559}, "sites": [["Hf", "2g", 0, 0, 0.3326], ["Hf", "2h", "1/3", "2/3", 0.1497], ["Si", "1a", 0, 0, 0], ["C", "2i", "2/3", "1/3", 0.2423], ["Sb", "1d", "1/3", "2/3", 0.5]], "relaxed_in": "r²SCAN", "starting_structure": "a calculated one from the Open Quantum Materials Database"}, "ground_state": {"method": "r²SCAN", "program": "our DFT code", "energy_above_hull_meV_per_atom": 92, "magnetic_order": "none"}, "run_times": {"this_property": ["Our DFT code, r²SCAN single point with Bader charges (8 atoms, 900 k-points): 35 s on 4 vCPUs (Intel Xeon)."]}}